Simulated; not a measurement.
{"material": "Y₂C on GaN(10-10)", "family": "contacts to nitride semiconductors", "design": {"semiconductor": "GaN", "face": "(10-10)", "contact": "Y2C"}, "name": "Y₂C on GaN(10-10)", "semiconductor": "GaN", "semiconductor_face": "(10-10)", "contact": "Y2C", "contact_structure": "relaxed from COD 1531888", "contact_space_group": "R-3m", "spin": "none, so any magnetic order is left out", "terminating_element": null, "segregated_element": null, "method": "Periodic cells of alternating semiconductor and contact, each with two interfaces and its own orientation of the contact, which takes the strain. The learned potential PET-MAD chose each cell's endings and arrangement. Our DFT code then relaxed all but the semiconductor's middle in r²SCAN (PAW, 480 eV). A barrier joins r²SCAN's Fermi level to the bulk's HSE06 band edges through the electrostatic potential in that middle, with spin–orbit coupling in the valence edge. It and the interface energy are means of the cell's two interfaces. The interface energy is against the bulk semiconductor and the strained contact, whose strain energy is the learned potential's, at the chemical potentials given, which are in the middle of any range that is left free, and against the pure element for any added atoms. That with no reservoir has each cell at the potentials that favour it least, of those that the two crystals allow. A relaxation has settled once its forces are under 0.12 eV/Å and the next step promises under 0.03 eV, or once they are under 0.35 eV/Å and two steps have gained under 0.03 eV.", "check_against_measurements": {"summary": "This method failed its comparison with measurements on such contacts. Against published electron barriers of 13 contacts on GaN and AlN, it was 1.16 eV off (root mean square), though studies of n-type and p-type layers differ by more than that among themselves. Within one study, the difference between two contacts was 1.00 eV off, which is worse than the 0.42 eV of predicting none. AlGaN₂, BN, most compounds and interface energies are unchecked. That comparison came before the search was made to favour stoichiometric faces, and a rerun of most of its cases was still worse than predicting none. The calculated gaps of GaN and AlN are 3.15 and 5.61 eV, against a measured 3.43 (Liu et al., MRS Proceedings) and 6.02 (Physical Review B 82, 075208, 2010). So these values are this method's, and aren't known to be a real contact's.", "properties": {}}, "notes": ["every interface is clean and at 0 K; the search lets the outer 3 to 4 Å of each crystal mix, which for a reactive metal can take up most or all of the contact, as that may be only 11 Å thick", "the search is short and can miss the lowest arrangement, and the barriers have no image lowering or band bending", "the k-mesh is shifted to leave out the zone's centre, so states at a band's very edge aren't sampled; a negative barrier means that the Fermi level lies in the band, and its size is rough", "VASP supplied the band edges' small steps from the k-mesh to the true extrema, and the spin–orbit shift", "in choosing the cells, any more or less N than a stoichiometric face has was priced at whichever end of the semiconductor's range of chemical potentials favours it least"], "caution": "Some of these results are doubtful; see the notes after them.", "electron_barrier_eV": 0.57, "hole_barrier_eV": 2.58, "hse06_band_gap_eV": 3.15, "interface_energy_J_per_m2": -1.07, "interface_energy_with_no_reservoir_J_per_m2": -0.4, "values_are": "means over the cells", "cells_without_a_result": 0, "barrier_standard_error_eV": 0.84, "barrier_standard_error_is": "from the difference between a cell's two interfaces", "chemical_potentials_against_the_elements_eV": {"Ga": -0.65, "N": -0.65, "Y": -0.35, "C": -0.71}, "cells": [{"contact_face": "(0001)", "contact_strains_percent": [1.8, -4.3], "area_angstrom2": 33.1, "formula": "C6Ga29N30Y18", "electron_barrier_eV": 0.57, "hole_barrier_eV": 2.58, "interface_energy_J_per_m2": -1.07, "rough_electron_barriers_at_the_semiconductors_upper_and_lower_faces_from_the_field_in_its_middle_eV": [-0.27, 1.41], "k_mesh": [6, 6, 1], "largest_force_eV_per_angstrom": 0.097, "relaxation_settled": true, "thickest_mixed_layer_angstrom": 2.7, "contact_atoms": 24, "contact_atoms_over_3.6_angstrom_from_the_semiconductors": 13, "structure_from_the_learned_potential": {"lattice_angstrom": [[3.188, 5.194, 0.0], [-3.188, 5.194, 0.0], [-0.445, 3.67, 37.79]], "species": ["Ga", "Ga", "Y", "Y", "N", "N", "Ga", "N", "Ga", "N", "Ga", "N", "Ga", "N", "N", "N", "Ga", "Ga", "Ga", "N", "Ga", "N", "Ga", "N", "Ga", "N", "Ga", "N", "Ga", "N", "Ga", "N", "Ga", "N", "Ga", "N", "Ga", "N", "Ga", "N", "Ga", "N", "Ga", "N", "Ga", "N", "Ga", "N", "Ga", "N", "Ga", "Ga", "N", "N", "N", "Ga", "N", "Ga", "Y", "Y", "N", "N", "Y", "Y", "Ga", "Y", "Y", "Y", "C", "C", "C", "Y", "Y", "Y", "Y", "Y", "Y", "C", "C", "C", "Y", "Y", "Y"], "cartesian_positions_angstrom": [[1.393, 2.765, -12.141], [-1.456, 2.756, -12.138], [-1.605, 5.372, -10.531], [1.607, 5.357, -10.528], [1.584, 3.075, -10.209], [-1.591, 3.095, -10.206], [-0.001, 7.798, -9.207], [0.002, 5.854, -9.173], [-0.005, 2.607, -9.182], [-0.003, 0.658, -9.154], [0.0, 5.205, -7.357], [-0.001, 8.432, -7.381], [0.0, 10.391, -7.347], [-0.001, 3.245, -7.368], [1.593, 5.832, -6.429], [-1.594, 5.832, -6.429], [-1.593, 7.788, -6.439], [1.593, 7.788, -6.438], [1.594, 5.195, -4.592], [1.594, 3.238, -4.605], [-1.593, 5.195, -4.592], [-1.595, 3.238, -4.605], [0.0, 2.599, -3.682], [0.0, 0.642, -3.682], [0.0, 7.792, -3.682], [0.0, 5.836, -3.682], [0.0, 0.002, -1.841], [0.0, 8.433, -1.841], [0.0, 5.196, -1.841], [0.0, 3.239, -1.841], [1.594, 2.599, -0.92], [-1.594, 5.836, -0.92], [-1.594, 2.599, -0.92], [1.594, 5.836, -0.92], [-1.594, 5.196, 0.92], [-1.594, 3.239, 0.92], [1.594, 5.196, 0.92], [1.594, 3.239, 0.92], [0.0, 7.792, 1.841], [0.0, 5.836, 1.841], [0.0, 2.599, 1.841], [0.0, 0.642, 1.841], [0.0, 5.196, 3.682], [0.0, 3.239, 3.682], [0.0, 0.002, 3.682], [0.0, 8.433, 3.682], [-1.594, 2.614, 4.593], [1.607, 5.858, 4.565], [1.586, 2.608, 4.622], [-1.598, 5.84, 4.618], [1.626, 5.215, 6.308], [-1.597, 5.138, 6.377], [-1.63, 3.184, 6.518], [1.571, 3.252, 6.578], [0.056, 5.724, 7.338], [-0.013, 7.65, 7.392], [0.057, 0.601, 7.508], [-0.088, 2.613, 7.575], [1.77, 4.592, 8.97], [-1.35, 5.591, 9.214], [-0.53, 7.737, 9.381], [-0.28, 3.484, 9.452], [1.188, 7.846, 10.773], [1.082, 2.846, 11.385], [2.913, 5.361, 11.659], [-0.49, 5.402, 14.266], [-0.46, 8.894, 14.355], [-0.51, 1.921, 14.363], [-1.554, 7.121, 15.684], [1.607, 5.416, 15.713], [-1.556, 3.702, 15.698], [0.561, 3.675, 17.038], [0.549, 7.139, 17.044], [-2.616, 5.414, 17.054], [-1.53, 7.097, 20.67], [1.655, 5.365, 20.674], [-1.542, 3.635, 20.671], [0.609, 3.634, 22.012], [0.557, 7.116, 21.985], [-2.626, 5.346, 21.995], [-0.479, 5.351, 23.368], [-0.478, 8.824, 23.43], [-0.473, 1.909, 23.36]]}, "structure_relaxed_in_r2scan": {"lattice_angstrom": [[3.188, 5.194, 0.0], [-3.188, 5.194, 0.0], [-0.466, 4.116, 37.606]], "species": ["Ga", "Ga", "Y", "Y", "N", "N", "Ga", "N", "Ga", "N", "Ga", "N", "Ga", "N", "N", "N", "Ga", "Ga", "Ga", "N", "Ga", "N", "Ga", "N", "Ga", "N", "Ga", "N", "Ga", "N", "Ga", "N", "Ga", "N", "Ga", "N", "Ga", "N", "Ga", "N", "Ga", "N", "Ga", "N", "Ga", "N", "Ga", "N", "Ga", "N", "Ga", "Ga", "N", "N", "N", "Ga", "N", "Ga", "Y", "Y", "N", "N", "Y", "Y", "Ga", "Y", "Y", "Y", "C", "C", "C", "Y", "Y", "Y", "Y", "Y", "Y", "C", "C", "C", "Y", "Y", "Y"], "cartesian_positions_angstrom": [[1.389, 2.776, -12.119], [-1.448, 2.776, -12.119], [-1.597, 5.386, -10.531], [1.608, 5.366, -10.529], [1.578, 3.099, -10.182], [-1.584, 3.113, -10.184], [0.0, 7.808, -9.211], [0.006, 5.864, -9.161], [-0.004, 2.612, -9.175], [0.003, 0.664, -9.143], [0.0, 5.213, -7.365], [-0.001, 8.443, -7.363], [0.0, 10.398, -7.356], [-0.002, 3.257, -7.344], [1.594, 5.843, -6.423], [-1.594, 5.843, -6.423], [-1.593, 7.795, -6.444], [1.592, 7.795, -6.443], [1.594, 5.196, -4.604], [1.595, 3.241, -4.592], [-1.594, 5.197, -4.604], [-1.595, 3.241, -4.592], [0.0, 2.599, -3.682], [0.0, 0.642, -3.682], [0.0, 7.792, -3.682], [0.0, 5.836, -3.682], [0.0, 0.002, -1.841], [0.0, 8.433, -1.841], [0.0, 5.196, -1.841], [0.0, 3.239, -1.841], [1.594, 2.599, -0.92], [-1.594, 5.836, -0.92], [-1.594, 2.599, -0.92], [1.594, 5.836, -0.92], [-1.594, 5.196, 0.92], [-1.594, 3.239, 0.92], [1.594, 5.196, 0.92], [1.594, 3.239, 0.92], [0.0, 7.792, 1.841], [0.0, 5.836, 1.841], [0.0, 2.599, 1.841], [0.0, 0.642, 1.841], [0.0, 5.196, 3.682], [0.0, 3.239, 3.682], [0.0, 0.002, 3.682], [0.0, 8.433, 3.682], [-1.593, 2.619, 4.616], [1.603, 5.86, 4.549], [1.584, 2.602, 4.643], [-1.598, 5.834, 4.608], [1.611, 5.219, 6.319], [-1.61, 5.152, 6.421], [-1.63, 3.194, 6.493], [1.573, 3.252, 6.529], [0.037, 5.725, 7.312], [-0.014, 7.646, 7.388], [0.034, 0.636, 7.45], [-0.072, 2.64, 7.58], [1.936, 4.649, 8.992], [-1.151, 5.604, 9.397], [-0.408, 7.804, 9.313], [-0.218, 3.462, 9.403], [1.226, 7.717, 10.815], [1.038, 3.153, 11.348], [3.107, 5.382, 11.719], [-0.481, 5.36, 14.233], [-0.435, 8.85, 14.361], [-0.482, 1.878, 14.36], [-1.543, 7.073, 15.679], [1.62, 5.369, 15.702], [-1.563, 3.644, 15.694], [0.572, 3.628, 17.016], [0.568, 7.086, 17.034], [-2.59, 5.364, 17.044], [-1.54, 7.061, 20.539], [1.632, 5.32, 20.532], [-1.553, 3.604, 20.53], [0.565, 3.614, 21.871], [0.531, 7.065, 21.846], [-2.63, 5.307, 21.864], [-0.486, 5.327, 23.276], [-0.48, 8.793, 23.271], [-0.494, 1.863, 23.162]]}}], "notes_on_the_results": {"notes": ["at electron barriers under 0.29 eV the Fermi level is inside r²SCAN's own conduction band, whose electrons may hold the barrier up", "in its cell the two crystals have mixed, so the interface isn't abrupt: the barrier there is that of the mixed layer found, and not of the contact's own crystal and face, and the interface energy includes the heat of that reaction, as far as this thin cell and short search let it go", "the search could add or remove atoms at the chemical potentials given, as if from a reservoir, and the interface energy includes what that gained; had the two crystals been their only source, with pure elements left over, the same cells would give −0.40 J/m², or less if those elements reacted in turn"]}, "run_times": ["structure search with the learned potential PET-MAD (83 atoms): 348 s on 16 vCPUs (AMD EPYC).", "r²SCAN relaxation in our DFT code (83 atoms): 194 s on 16 vCPUs (AMD EPYC).", "r²SCAN single point in our DFT code (83 atoms): 249 s on 16 vCPUs (AMD EPYC)."]}